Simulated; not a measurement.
{"subject": "A step of wet etching: the Si–Si bond of SiH₂(SiH₃)–SiH₃, attacked in water by F⁻ with NH₄⁺, with 3 further water molecules", "context": "The cluster is a free molecule that stands for one site of silicon, with no lattice to hold it. The etchant is met in ammonium fluoride. Clusters and etchants are crossed systematically, so this needn't be a workable etch, and one step's rate isn't a film's etch rate.", "cluster_smiles": "[SiH3][SiH2:1][SiH3:2]", "etchant_smiles": "[F-:3].[NH4+]", "numbered_atoms": "1 is the centre, 2 leaves it, and 3 or an atom like it attacks. Protons on N, O, S and halogens are free to move, so the names are of the starting forms.", "total_charge": 0, "method": {"search": "A learned potential (OrbMol-v2), with a correction for the solvent that we fitted to DFT, searched at random for the complexes, intermediates and saddles, with protons passing directly or by way of the other molecules. It kept only paths on which the named etchant breaks the named bond, though a water may bind the centre too, and which leave the cluster's other bonds whole. So an attack by another of the molecules, on another bond or on a capping group may be faster. Most of that search ran on a quicker network that we taught to copy the potential, which then refined the lowest. All structures are closed shells, so no path by way of radicals, or of the solid's own electrons and holes, was searched.", "structures_and_vibrations": "B3LYP-D4 in PySCF, in a C-PCM continuum of water with SMD's radii (but at least 2 Å for metals), then converged the lowest candidates, followed each saddle downhill to both its ends by relaxations in short steps, and gave the vibrations, by differences of its forces. Its basis is def2-SVP on H to F, and def2-TZVP on heavier atoms without the main groups' f functions, with diffuse functions on N, chalcogens and halogens. Every structure, vibration and energy here is from DFT or beyond. ", "energies": "Final energies are single points by PySCF, in the def2-TZVPD basis with density fitting, in SMD's continuum of water at 25 °C, with SMD18's radii for Br and I and at least 2 Å for each metal. Elements past Kr have def2's scalar-relativistic core potentials, and there is no other relativity, no spin–orbit coupling and no counterpoise correction. The second continuum is C-PCM, with 1.2 times the van der Waals radii (1.32 Å for H, and at least 2.4 Å for metals) and no surface tensions. The values in a vacuum are on the same structures. There most ions with two or more negative charges don't bind their last electrons, which only the basis holds in. CCSD(T) is a composite estimate of its basis limit in a vacuum, with ωB97M-V's solvation energy added: Hartree–Fock in quadruple zeta, MP2's correlation extrapolated from triple and quadruple zeta (both by PySCF), and Psi4's DLPNO-CCSD(T) less its local MP2 in triple zeta, with its normal cut-offs, but for a tight one on pairs and looser ones on triples. The bases are jun-cc-pV(n+d)Z for H, B to F and Al to Cl, cc-pwCVnZ for the d block, and aug-cc-pwCVnZ less its highest diffuse shell for the heavier p block, with core potentials from Cu on. The d block's outer cores and the heavier p block's d shells are correlated, and other cores are frozen. On 14 small reactions of ours, the local approximation was 0.014 eV (0.6% of their mean size) from canonical CCSD(T) on average, and at most 0.04 eV (3%), and bound every complex a little too weakly.", "charges_and_bond_orders": "Charges, Wiberg's bond orders (both in intrinsic atomic orbitals) and frontier levels are ωB97M-V's in SMD. Atoms are numbered by their lines in that point's own structure, and angles are in degrees.", "free_energies": "A free energy adds to each method's energy the zero-point and thermal terms of a rigid rotor and harmonic oscillator, with Grimme's free-rotor entropy for soft modes, at 1 mol/L. Each state is the lowest arrangement that was found for it, with no symmetry number or entropy of conformers, so values are for one bond. Changes of conformer and of hydrogen bonds, the moves of protons away from an intermediate's centre or within the reactants' and products' complexes, and a metal's uptake of water are all taken to be fast.", "barriers_and_rates": "The barrier is the largest rise in free energy along the path, from the separate reactants, their complex, or any intermediate that is reached before that rise's top. B3LYP-D4, with estimated thermal terms, judges which minima off the path are so reached. But where such a minimum seemed deep enough to raise the barrier, and its way in lay within about 30 kJ/mol of that top, ωB97M-V at 25 °C settles it for all methods. Every method's barrier is along the path that is lowest by ωB97M-V, which needn't be its own lowest. Rates are Eyring's, with no tunnelling or recrossing. The continuum is that of pure water at 25 °C at every temperature, which is a rough stand-in for a hot or concentrated bath, and its own entropy is counted in the energy. Bringing molecules together costs a gas's entropy here, so a barrier from the separate reactants probably grows too fast with temperature, by roughly 15 kJ/mol in 100 K, and these rates give no reliable activation energy."}, "known_errors": "These calculations missed their check against measurements, in every method. On 31 measured rates of molecules in water, ωB97M-V's barriers are 13 kJ/mol (17%) off on average, which is over a hundredfold in rate. It orders 49 of 53 clearly different pairs of molecules' rates rightly, but its differences are about as far off as the measured ones are large. Against 19 etch rates of Si, Ge and their compounds, each taken as one site's barrier, it's 27 kJ/mol (30%) off, and orders only 16 of 21 clear pairs rightly, so it doesn't predict selectivities. Its 22 activation energies are 30 kJ/mol (51%) too low on average. No molecule tested an oxidation, fluoride's attack on Si, or any bond of Si or Ge but Si–O, and nothing tested HfO₂, ZrO₂, a low-k film or any III–V compound but AlN. For Si–Si and Si–H bonds, ωB97M-V's barriers are 4 kJ/mol (5%) off on average against five etch rates of silicon, in baths with no oxidant. In our own tests, three new searches in place of the one, with an earlier and less thorough way of following them up, moved 102 barriers by 4 kJ/mol (6%) on average, 13 of them by over 10, and by at most 26. Converging and vibrating the structures again in a triple-zeta basis on every atom moved 21 smaller cases' barriers by 1.2 kJ/mol (1.4%) on average, and by at most 4. The forces leave out the grid's response. Adding it, on a finer grid, moved 34 structures' free energies by 0.3 kJ/mol on average (0.4% of a typical barrier), and by at most 3.", "separate_reactants": {"about": "The zero of every level is the cluster alone at 1 mol/L, and the etchant together with its waters at 1 mol/L, each in the continuum. That leaves out the coming together of F⁻ and NH₄⁺ from a dilute bath, whose free energy is −6 kJ/mol by ωB97M-V at 1 mol/L, from three waters round each. The etchant's waters are arranged as in a further search, for forms with fewer hydrogen bonds, whose softer vibrations lower the free energy. ", "cluster": {"centre": "Si2", "centre's_charge": 0.2, "centre's_neighbours": [{"atoms": "Si2–Si3", "group": "SiH₃, which leaves", "length_ang": 2.348, "bond_order": 1.01, "charge": 0.4}, {"atoms": "Si2–Si1", "group": "SiH₃", "length_ang": 2.347, "bond_order": 1.01, "charge": 0.4, "angle_from_the_leaving_atom": 111}, {"atoms": "Si2–H7", "group": "H", "length_ang": 1.489, "bond_order": 0.96, "charge": -0.11, "angle_from_the_leaving_atom": 110}, {"atoms": "Si2–H8", "group": "H", "length_ang": 1.489, "bond_order": 0.96, "charge": -0.11, "angle_from_the_leaving_atom": 110}], "highest_filled_eV": -9.796, "lowest_empty_eV": 1.121}, "etchant_with_its_waters": {"molecules": "F⁻ + NH₄⁺ + 3 H₂O", "highest_filled_eV": -11.274, "imaginary_modes_counted_as_real_per_cm": ["50i", "33i", "23i", "15i"]}}, "mechanism": "associative: the centre takes a new group, and the bond breaks afterwards", "lowest_path_found": [{"point": "the reactants' complex", "molecules": "Si₃H₈ + F⁻ + NH₄⁺ + 3 H₂O", "free_energy_at_25_C_kJ_per_mol": {"ωB97M-V": 41.9, "PBE0-D3(BJ)": 38.2, "r²SCAN-D4": 40.3, "LC-ωPBE-D3(BJ)": 42.0, "CCSD(T)": 46.0, "ωB97M-V in C-PCM": 42.9}, "energy_without_thermal_terms_by_ωB97M-V_kJ_per_mol": -23.9, "centre": "Si2", "centre's_charge": 0.2, "centre's_neighbours": [{"atoms": "Si2–Si3", "group": "SiH₃, which leaves", "length_ang": 2.347, "bond_order": 1.01, "charge": 0.39}, {"atoms": "Si2–Si1", "group": "SiH₃", "length_ang": 2.347, "bond_order": 1.01, "charge": 0.4, "angle_from_the_leaving_atom": 110}, {"atoms": "Si2–H12", "group": "H", "length_ang": 1.49, "bond_order": 0.96, "charge": -0.11, "angle_from_the_leaving_atom": 109}, {"atoms": "Si2–H13", "group": "H", "length_ang": 1.486, "bond_order": 0.96, "charge": -0.11, "angle_from_the_leaving_atom": 110}]}, {"point": "saddle 1", "what": "Between the two ends of its descents, Si2–F4 forms.", "unstable_mode_per_cm": "96i", "that_mode_mostly_changes": ["Si2–F4"], "free_energy_at_25_C_kJ_per_mol": {"ωB97M-V": 74.2, "PBE0-D3(BJ)": 77.1, "r²SCAN-D4": 78.2, "LC-ωPBE-D3(BJ)": 80.8, "CCSD(T)": 86.1, "ωB97M-V in C-PCM": 69.9}, "energy_without_thermal_terms_by_ωB97M-V_kJ_per_mol": 5.0, "centre": "Si2", "centre's_charge": 0.31, "centre's_neighbours": [{"atoms": "Si2–Si3", "group": "SiH₃, which leaves", "length_ang": 2.34, "bond_order": 1.0, "charge": 0.38}, {"atoms": "Si2–Si1", "group": "SiH₃", "length_ang": 2.34, "bond_order": 1.0, "charge": 0.38, "angle_from_the_leaving_atom": 119}, {"atoms": "Si2–F4", "group": "F", "length_ang": 2.224, "bond_order": 0.14, "charge": -0.74, "hydrogen_bonds_accepted": 1, "angle_from_the_leaving_atom": 86}, {"atoms": "Si2–H12", "group": "H", "length_ang": 1.485, "bond_order": 0.94, "charge": -0.13, "angle_from_the_leaving_atom": 119}, {"atoms": "Si2–H13", "group": "H", "length_ang": 1.536, "bond_order": 0.84, "charge": -0.23, "angle_from_the_leaving_atom": 95}]}, {"point": "intermediate 1", "what": "an adduct", "molecules": "Si₃H₈F⁻ + NH₄⁺ + 3 H₂O", "free_energy_at_25_C_kJ_per_mol": {"ωB97M-V": 67.1, "PBE0-D3(BJ)": 66.6, "r²SCAN-D4": 69.1, "LC-ωPBE-D3(BJ)": 77.9, "CCSD(T)": 79.8, "ωB97M-V in C-PCM": 62.4}, "energy_without_thermal_terms_by_ωB97M-V_kJ_per_mol": -2.8, "centre": "Si2", "centre's_charge": 0.5, "centre's_neighbours": [{"atoms": "Si2–Si3", "group": "SiH₃, which leaves", "length_ang": 2.464, "bond_order": 0.83, "charge": 0.19}, {"atoms": "Si2–Si1", "group": "SiH₃", "length_ang": 2.344, "bond_order": 0.97, "charge": 0.33, "angle_from_the_leaving_atom": 92}, {"atoms": "Si2–F4", "group": "F", "length_ang": 1.899, "bond_order": 0.27, "charge": -0.68, "hydrogen_bonds_accepted": 1, "angle_from_the_leaving_atom": 177}, {"atoms": "Si2–H12", "group": "H", "length_ang": 1.493, "bond_order": 0.9, "charge": -0.17, "angle_from_the_leaving_atom": 91}, {"atoms": "Si2–H13", "group": "H", "length_ang": 1.492, "bond_order": 0.91, "charge": -0.17, "angle_from_the_leaving_atom": 92}]}, {"point": "held point 1", "what": "No lower saddle was found for this part, in which Si2–Si3 breaks. In its place this is the structure relaxed with Si2–Si3 held apart, from which DFT falls to the bonded side when it's let go.", "force_left_on_that_bond_eV_per_ang": 0.13, "free_energy_at_25_C_kJ_per_mol": {"ωB97M-V": 106.5, "PBE0-D3(BJ)": 114.4, "r²SCAN-D4": 115.7, "LC-ωPBE-D3(BJ)": 127.3, "CCSD(T)": 119.0, "ωB97M-V in C-PCM": 99.3}, "energy_without_thermal_terms_by_ωB97M-V_kJ_per_mol": 47.0, "note": "By ωB97M-V, with the thermal terms, it lies under a neighbouring minimum, and so is no barrier from that side.", "centre": "Si2", "centre's_charge": 0.88, "centre's_neighbours": [{"atoms": "Si2–Si3", "group": "SiH₃, which leaves", "length_ang": 3.816, "bond_order": 0.09, "charge": -0.29}, {"atoms": "Si2–Si1", "group": "SiH₃", "length_ang": 2.351, "bond_order": 0.98, "charge": 0.35, "angle_from_the_leaving_atom": 71}, {"atoms": "Si2–F4", "group": "F", "length_ang": 1.653, "bond_order": 0.58, "charge": -0.61, "hydrogen_bonds_accepted": 0, "angle_from_the_leaving_atom": 175}, {"atoms": "Si2–H12", "group": "H", "length_ang": 1.476, "bond_order": 0.92, "charge": -0.17, "angle_from_the_leaving_atom": 80}, {"atoms": "Si2–H13", "group": "H", "length_ang": 1.482, "bond_order": 0.92, "charge": -0.16, "angle_from_the_leaving_atom": 74}]}, {"point": "intermediate 2", "what": "an intermediate with the bond broken and a new group on the centre", "molecules": "Si₂H₅F + SiH₃⁻ + NH₄⁺ + 3 H₂O", "free_energy_at_25_C_kJ_per_mol": {"ωB97M-V": 107.6, "PBE0-D3(BJ)": 119.8, "r²SCAN-D4": 118.2, "LC-ωPBE-D3(BJ)": 133.1, "CCSD(T)": 123.7, "ωB97M-V in C-PCM": 100.0}, "energy_without_thermal_terms_by_ωB97M-V_kJ_per_mol": 37.1, "centre": "Si2", "centre's_charge": 0.89, "centre's_neighbours": [{"atoms": "Si2–Si3", "group": "SiH₃, which leaves", "length_ang": 3.999, "bond_order": 0, "charge": -0.29}, {"atoms": "Si2–Si1", "group": "SiH₃", "length_ang": 2.346, "bond_order": 0.98, "charge": 0.35, "angle_from_the_leaving_atom": 76}, {"atoms": "Si2–F4", "group": "F", "length_ang": 1.663, "bond_order": 0.56, "charge": -0.62, "hydrogen_bonds_accepted": 0, "angle_from_the_leaving_atom": 94}, {"atoms": "Si2–H12", "group": "H", "length_ang": 1.476, "bond_order": 0.92, "charge": -0.16, "angle_from_the_leaving_atom": 47}, {"atoms": "Si2–H13", "group": "H", "length_ang": 1.481, "bond_order": 0.92, "charge": -0.16, "angle_from_the_leaving_atom": 156}]}, {"point": "saddle 2", "what": "Between the two ends of its descents, Si2–O8 forms, H22 moves from O6 to Si3 and H25 moves from O8 to O6.", "unstable_mode_per_cm": "1212i", "that_mode_mostly_changes": ["O6–H22", "Si3–H22"], "free_energy_at_25_C_kJ_per_mol": {"ωB97M-V": 120.0, "PBE0-D3(BJ)": 125.1, "r²SCAN-D4": 116.0, "LC-ωPBE-D3(BJ)": 138.4, "CCSD(T)": 136.8, "ωB97M-V in C-PCM": 109.8}, "energy_without_thermal_terms_by_ωB97M-V_kJ_per_mol": 60.6, "centre": "Si2", "centre's_charge": 0.89, "centre's_neighbours": [{"atoms": "Si2–Si3", "group": "SiH₃, which leaves", "length_ang": 4.067, "bond_order": 0, "charge": 0.01}, {"atoms": "Si2–Si1", "group": "SiH₃", "length_ang": 2.347, "bond_order": 0.98, "charge": 0.35, "angle_from_the_leaving_atom": 74}, {"atoms": "Si2–F4", "group": "F", "length_ang": 1.671, "bond_order": 0.54, "charge": -0.63, "hydrogen_bonds_accepted": 0, "angle_from_the_leaving_atom": 100}, {"atoms": "Si2–O8", "group": "OH₂", "length_ang": 2.525, "bond_order": 0.14, "charge": -0.74, "hydrogen_bonds_accepted": 1, "angle_from_the_leaving_atom": 82}, {"atoms": "Si2–H12", "group": "H", "length_ang": 1.476, "bond_order": 0.92, "charge": -0.17, "angle_from_the_leaving_atom": 46}, {"atoms": "Si2–H13", "group": "H", "length_ang": 1.48, "bond_order": 0.92, "charge": -0.16, "angle_from_the_leaving_atom": 154}], "other_changing_bonds": [{"atoms": "Si3–H22", "length_ang": 1.831, "bond_order": 0.57}, {"atoms": "O6–H22", "length_ang": 1.258, "bond_order": 0.38}]}, {"point": "the products' complex", "molecules": "Si₂H₆OF⁻ + SiH₄ + NH₄⁺ + 2 H₂O", "free_energy_at_25_C_kJ_per_mol": {"ωB97M-V": -14.9, "PBE0-D3(BJ)": 9.3, "r²SCAN-D4": -1.6, "LC-ωPBE-D3(BJ)": 1.8, "CCSD(T)": 2.8, "ωB97M-V in C-PCM": -19.5}, "energy_without_thermal_terms_by_ωB97M-V_kJ_per_mol": -87.1, "centre": "Si2", "centre's_charge": 0.91, "centre's_neighbours": [{"atoms": "Si2–Si3", "group": "SiH₄, which leaves", "length_ang": 5.949, "bond_order": 0, "charge": 0.57}, {"atoms": "Si2–Si1", "group": "SiH₃", "length_ang": 2.36, "bond_order": 0.94, "charge": 0.29}, {"atoms": "Si2–F4", "group": "F", "length_ang": 1.884, "bond_order": 0.34, "charge": -0.67, "hydrogen_bonds_accepted": 1}, {"atoms": "Si2–O6", "group": "OH", "length_ang": 1.803, "bond_order": 0.52, "charge": -0.92, "hydrogen_bonds_accepted": 1}, {"atoms": "Si2–H12", "group": "H", "length_ang": 1.489, "bond_order": 0.9, "charge": -0.19}, {"atoms": "Si2–H13", "group": "H", "length_ang": 1.486, "bond_order": 0.9, "charge": -0.2}]}], "barrier": {"at_25_C_kJ_per_mol": {"ωB97M-V": 120.0, "PBE0-D3(BJ)": 125.1, "r²SCAN-D4": 118.2, "LC-ωPBE-D3(BJ)": 138.4, "CCSD(T)": 136.8, "ωB97M-V in C-PCM": 109.8}, "range_over_the_methods_kJ_per_mol": 28.6, "that_range_as_percent_of_ωB97M-V's_barrier": 24, "by_ωB97M-V_it_runs": "from the separate reactants to saddle 2", "its_parts_by_ωB97M-V_kJ_per_mol": {"energy_in_a_vacuum": 7.1, "the_continuum": 53.6, "zero_point_energy": -2.7, "thermal_enthalpy": -5.7, "minus_T_times_entropy": 67.8}, "the_same_rise_by_the_structures'_B3LYP-D4_kJ_per_mol": 135.0}, "rates": [{"celsius": 25, "barrier_by_ωB97M-V_kJ_per_mol": 120.0, "log10_of_the_rate_per_second_with_1_mol_per_L_of_etchant_with_its_parts_together": {"ωB97M-V": -8.2, "PBE0-D3(BJ)": -9.1, "r²SCAN-D4": -7.9, "LC-ωPBE-D3(BJ)": -11.5, "CCSD(T)": -11.2, "ωB97M-V in C-PCM": -6.4}}, {"celsius": 80, "barrier_by_ωB97M-V_kJ_per_mol": 131.7, "log10_of_the_rate_per_second_with_1_mol_per_L_of_etchant_with_its_parts_together": {"ωB97M-V": -6.6, "PBE0-D3(BJ)": -7.4, "r²SCAN-D4": -6.2, "LC-ωPBE-D3(BJ)": -9.3, "CCSD(T)": -9.1, "ωB97M-V in C-PCM": -5.1}}], "net_reaction": {"about": "That bond's reaction with the neutral reagent, between separate molecules in the continuum with no explicit water, each at 1 mol/L but for water, which is pure. Against eight measured equilibria, ωB97M-V's net reactions are 28 kJ/mol (109%) too favourable for the four in which HF replaces a borate's OH, and 6 (47%) off on average for the rest. Against the NBS tables (Wagman et al., J. Phys. Chem. Ref. Data 11, Suppl. 2, 1982), ωB97M-V in SMD hydrates a lone HF 14 kJ/mol (43%) too weakly, and a water 4 kJ/mol (16%) too strongly, which by itself makes the side with HF too high.", "smiles": "F + [SiH3][SiH2][SiH3] >> F[SiH2][SiH3] + [SiH4]", "free_energy_at_25_C_kJ_per_mol": {"ωB97M-V": -104.9, "PBE0-D3(BJ)": -81.4, "r²SCAN-D4": -97.3, "LC-ωPBE-D3(BJ)": -89.7, "CCSD(T)": -98.3, "ωB97M-V in C-PCM": -106.2}, "energy_without_thermal_terms_by_ωB97M-V_kJ_per_mol": -98.1}, "other_saddles_or_held_points": {"about": "These are the structures' own B3LYP-D4 energies, with no thermal terms, above the reactants' complex. None is on the paths above.", "list": [{"between": ["the products' complex", "an intermediate with the bond broken and a new group on the centre"], "is_a_saddle": true, "energy_kJ_per_mol": 97.7, "changing_bonds_ang": ["Si–H 1.91", "O–H 1.18"]}, {"between": ["intermediate 2", "an intermediate with the bond broken and a new group on the centre"], "is_a_saddle": false, "energy_kJ_per_mol": 109.3, "changing_bonds_ang": ["Si–O 3.37"]}]}, "starts_in_the_search": 9303, "series": ["Si–SiH₃, with H or SiH₃ on the centre, in which what changes is the number of SiH₃ groups on the centre", "Si(SiH₃)–SiH₃, with H or OH on the centre, in which what changes is the number of OH groups on the centre", "Si(SiH₃)–SiH₃, with H or F on the centre, in which what changes is the number of F groups on the centre", "MH₂ with two M′H₃ groups, one of which leaves, in which what changes is the elements M and M′", "SiH₂(SiH₃)–SiH₃ with each etchant"], "structures_ang": {"the separate cluster": ["Si 0.111 -1.782 0.814", "Si -0.860 0.305 0.353", "Si 0.521 1.559 -1.073", "H 0.327 -2.533 -0.451", "H 1.427 -1.596 1.481", "H -0.759 -2.597 1.703", "H -2.189 0.105 -0.289", "H -1.071 1.049 1.626", "H -0.070 2.893 -1.359", "H 0.709 0.839 -2.360", "H 1.854 1.757 -0.445"], "the reactants' complex": ["Si 1.831 1.304 -1.254", "Si 1.759 1.195 1.090", "Si -0.132 2.330 1.894", "F -1.039 -1.663 0.835", "N -2.142 -0.192 -1.004", "O -0.718 -1.136 3.359", "O 0.770 -2.377 -0.875", "O -0.656 -1.534 -3.057", "H 2.885 0.415 -1.811", "H 0.524 0.915 -1.837", "H 2.128 2.701 -1.671", "H 2.984 1.841 1.639", "H 1.745 -0.219 1.547", "H -1.374 1.722 1.351", "H -0.080 3.750 1.452", "H -0.197 2.306 3.379", "H -1.744 -0.752 -0.185", "H -3.160 -0.296 -1.051", "H -1.912 0.800 -0.897", "H -1.705 -0.561 -1.876", "H -0.815 -1.328 2.386", "H 0.218 -0.921 3.475", "H 0.893 -3.335 -0.813", "H 0.102 -2.148 -0.167", "H -0.095 -0.934 -3.570", "H -0.068 -1.883 -2.339"], "saddle 1": ["Si 1.875 -2.260 1.314", "Si 2.737 -0.438 0.125", "Si 1.417 0.561 -1.529", "F 1.620 0.830 1.571", "N -0.946 0.459 1.575", "O -1.599 -1.647 -0.276", "O -2.655 0.336 -1.860", "O -2.292 2.461 -0.081", "H 1.334 -3.265 0.353", "H 2.963 -2.944 2.074", "H 0.789 -1.955 2.284", "H 3.845 0.349 0.724", "H 3.570 -1.282 -0.850", "H 2.267 1.413 -2.412", "H 0.830 -0.495 -2.404", "H 0.298 1.411 -1.050", "H -1.145 -0.384 0.999", "H -1.429 1.261 1.136", "H 0.111 0.633 1.605", "H -1.308 0.318 2.522", "H -1.954 -0.994 -0.929", "H -0.863 -2.084 -0.729", "H -2.128 0.508 -2.654", "H -2.526 1.130 -1.292", "H -3.106 2.918 0.186", "H -1.704 3.163 -0.402"], "intermediate 1": ["Si 1.763 0.443 1.164", "Si -0.427 0.897 1.866", "Si -0.383 -0.982 3.460", "F -0.571 2.351 0.654", "N -1.724 -0.978 -1.595", "O 1.471 0.573 -2.794", "O -0.867 1.693 -1.849", "O 0.874 -1.976 -1.977", "H 1.876 -0.979 0.724", "H 2.321 1.280 0.063", "H 2.689 0.589 2.326", "H -1.591 0.292 1.153", "H -0.659 1.891 2.954", "H -1.643 -1.084 4.277", "H -0.261 -2.347 2.840", "H 0.704 -0.970 4.499", "H -2.390 -1.327 -2.293", "H -2.104 -1.136 -0.655", "H -0.804 -1.473 -1.694", "H -1.555 0.045 -1.732", "H 0.668 1.049 -2.472", "H 2.203 0.954 -2.285", "H -1.320 2.396 -2.337", "H -0.773 2.015 -0.911", "H 1.307 -2.135 -1.124", "H 1.195 -1.083 -2.262"], "held point 1": ["Si -2.556 0.887 -0.619", "Si -0.744 1.889 0.493", "Si -1.174 -1.693 1.736", "F -0.685 3.458 -0.022", "N 0.912 -1.196 -1.142", "O 1.921 -0.341 2.349", "O 3.382 -0.466 0.034", "O -0.026 0.987 -2.718", "H -3.697 0.724 0.319", "H -3.000 1.790 -1.716", "H -2.224 -0.436 -1.198", "H 0.591 1.343 0.177", "H -0.928 1.987 1.960", "H -1.637 -2.817 0.817", "H -0.859 -2.538 2.963", "H -2.545 -1.199 2.169", "H 0.558 -0.451 -1.781", "H 1.882 -0.958 -0.830", "H 0.309 -1.248 -0.291", "H 0.905 -2.103 -1.620", "H 1.812 0.549 2.720", "H 1.010 -0.600 2.054", "H 2.928 -0.345 0.906", "H 3.661 0.424 -0.230", "H 0.697 1.575 -2.988", "H -0.494 0.780 -3.542"], "intermediate 2": ["Si -0.239 -1.785 -1.120", "Si 0.606 -0.127 -2.549", "Si 3.228 -0.211 0.470", "F 1.600 -0.940 -3.606", "N -1.478 0.019 2.541", "O 0.554 1.515 1.302", "O -3.214 0.276 0.336", "O -0.973 1.249 -0.934", "H 0.476 -3.070 -1.339", "H -1.678 -2.010 -1.432", "H -0.127 -1.414 0.309", "H 1.505 0.887 -1.966", "H -0.402 0.468 -3.456", "H 4.226 -1.002 1.317", "H 2.799 -1.368 -0.434", "H 4.250 0.393 -0.493", "H -0.663 0.583 2.200", "H -1.177 -0.945 2.717", "H -2.214 0.029 1.795", "H -1.848 0.420 3.409", "H 0.816 2.388 1.634", "H 1.427 1.019 1.121", "H -3.471 -0.558 -0.084", "H -2.477 0.628 -0.222", "H -0.412 1.454 -0.141", "H -1.118 2.099 -1.376"], "saddle 2": ["Si -0.245 -1.800 -1.149", "Si 0.474 -0.079 -2.573", "Si 3.130 -0.146 0.507", "F 1.359 -0.894 -3.733", "N -1.425 0.010 2.517", "O 0.560 1.379 1.280", "O -3.186 0.292 0.292", "O -0.889 1.231 -0.899", "H 0.514 -3.050 -1.425", "H -1.685 -2.079 -1.407", "H -0.090 -1.461 0.285", "H 1.470 0.882 -2.060", "H -0.579 0.548 -3.401", "H 3.945 -0.865 1.562", "H 2.880 -1.269 -0.477", "H 4.214 0.627 -0.212", "H -0.601 0.567 2.130", "H -1.135 -0.954 2.711", "H -2.179 0.009 1.794", "H -1.772 0.435 3.383", "H 0.828 2.252 1.608", "H 1.631 0.779 1.009", "H -3.452 -0.530 -0.149", "H -2.422 0.630 -0.237", "H -0.322 1.376 -0.073", "H -1.022 2.111 -1.284"], "the products' complex": ["Si -1.845 0.703 -0.152", "Si -1.917 -1.640 -0.427", "Si 1.570 3.172 -0.156", "F -2.338 -1.677 1.409", "N 1.939 -0.952 0.749", "O -1.363 -1.668 -2.143", "O 1.124 -0.670 -1.932", "O -0.057 -1.309 2.716", "H -3.055 1.229 0.546", "H -1.724 1.464 -1.431", "H -0.678 1.108 0.685", "H -3.238 -2.277 -0.683", "H -0.757 -2.497 -0.067", "H 0.357 3.898 0.290", "H 1.993 2.211 0.891", "H 2.665 4.145 -0.398", "H 1.578 -0.836 -0.231", "H 1.157 -1.061 1.441", "H 2.495 -0.128 1.001", "H 2.542 -1.780 0.790", "H 1.280 2.439 -1.412", "H -1.927 -1.180 -2.762", "H 1.089 0.270 -2.168", "H 0.204 -1.017 -2.101", "H -0.941 -1.440 2.292", "H -0.151 -0.508 3.252"]}, "run_times": ["search by a learned potential (OrbMol-v2) plus a model of solvation (26 atoms): 561 s on 32 vCPUs (AMD EPYC).", "convergence of saddles, with the descents to their ends, by B3LYP-D4 in C-PCM water, in PySCF, 7 runs (26 atoms): 276 to 1,132 s each on 8 vCPUs (AMD EPYC).", "relaxation of the lowest candidates by B3LYP-D4 in C-PCM water, in PySCF, 4 runs (26 atoms): 321 to 586 s each on 8 vCPUs (AMD EPYC).", "vibrations by B3LYP-D4 in C-PCM water, in PySCF, 7 runs (26 atoms): 367 to 707 s each on 16 vCPUs (AMD EPYC).", "def2-TZVPD single points in PySCF, in four functionals in SMD water, and in ωB97M-V also in C-PCM and a vacuum, 17 runs (2 to 26 atoms): 11 to 708 s each on 4 vCPUs (AMD EPYC, Intel Xeon).", "search by a learned potential (OrbMol-v2) plus a model of solvation, 4 runs (11 to 26 atoms): 46 to 661 s each on 16 vCPUs (AMD EPYC).", "relaxed scan of a bond by B3LYP-D4 in C-PCM water, in PySCF (26 atoms): 1,336 s on 8 vCPUs (Intel Xeon).", "relaxation of the lowest candidates by B3LYP-D4 in C-PCM water, in PySCF, 9 runs (2 to 15 atoms): 12 to 224 s each on 4 vCPUs (AMD EPYC, Intel Xeon).", "vibrations by B3LYP-D4 in C-PCM water, in PySCF, 5 runs (2 to 15 atoms): 7 to 250 s each on 4 vCPUs (AMD EPYC).", "search by a learned potential (OrbMol-v2) plus a model of solvation, 3 runs (2 to 8 atoms): 11 to 25 s each on 4 vCPUs (AMD EPYC)."]}